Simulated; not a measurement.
{"formula": "CuTi(PO4)2", "space_group": "P2_1/m", "property": "electric field gradients and quadrupole couplings", "method": {"name": "r²SCAN+U (U = 3 eV on Cu and 1.4 eV on Ti)", "program": "dft", "known_error": "In our tests on 74 crystals, none a known magnet or with a U, 83 quadrupole couplings lay typically 10% from the measured ones, but small ones can be far off, and in four salts with nearly degenerate d orbitals Fe's Mössbauer splittings were mostly 1.6 to 3 times too large."}, "notes": ["The gradients are for atoms at rest. Vzz is the tensor's principal value of largest size. A coupling is the size of eQVzz/h, for the isotope's tabulated quadrupole moment Q (Stone, IAEA, INDC(NDS)-0833, 2021). A site's number counts its element's sites in the structure's order.", "The gradients are those of the magnetic state, whose order, uneven filling of the orbitals or slight distortion can give a site a gradient or an asymmetry that the structure's symmetry forbids. Where it makes a site's atoms differ, the largest is given. An NQR line leaves out the hyperfine field of that order, which would split it.", "The remaining notes are on the crystal's structure and ground state.", "In our tests on ten oxides and oxychlorides of divalent Cu, the gap in r²SCAN with a U missed measured ones by 0.4 eV on average, and was from 1.0 too narrow to 0.4 too wide.", "r²SCAN+U can choose the wrong magnetic order, or give one to a crystal that really has none."], "caution": "The crystal's structure or ground state is in some doubt; see the notes after the results.", "values": {"sites": {"Cu": {"Vzz_1e21_V_per_m2": 18.1, "asymmetry": 0.43, "Vzz_axis": "towards a neighbouring O", "isotope": "63Cu", "quadrupole_coupling_size_MHz": 96.1, "highest_NQR_line_MHz": 49.5}, "Ti": {"Vzz_1e21_V_per_m2": 6.31, "asymmetry": 0.41, "isotope": "49Ti", "quadrupole_coupling_size_MHz": 37.7, "highest_NQR_line_MHz": 7.93}, "P1": {"Vzz_1e21_V_per_m2": -1.39, "asymmetry": 0.35}, "P2": {"Vzz_1e21_V_per_m2": -3.03, "asymmetry": 0.58}, "O1": {"Vzz_1e21_V_per_m2": 9.06, "asymmetry": 0.19, "isotope": "17O", "quadrupole_coupling_size_MHz": 5.61, "highest_NQR_line_MHz": 1.67}, "O2": {"Vzz_1e21_V_per_m2": 9.34, "asymmetry": 0.69, "isotope": "17O", "quadrupole_coupling_size_MHz": 5.78, "highest_NQR_line_MHz": 1.61}, "O3": {"Vzz_1e21_V_per_m2": 9.03, "asymmetry": 0.27, "isotope": "17O", "quadrupole_coupling_size_MHz": 5.59, "highest_NQR_line_MHz": 1.65}, "O4": {"Vzz_1e21_V_per_m2": 9.84, "asymmetry": 0.15, "isotope": "17O", "quadrupole_coupling_size_MHz": 6.09, "highest_NQR_line_MHz": 1.82}, "O5": {"Vzz_1e21_V_per_m2": -7.36, "asymmetry": 0.79, "isotope": "17O", "quadrupole_coupling_size_MHz": 4.55, "highest_NQR_line_MHz": 1.25}, "O6": {"Vzz_1e21_V_per_m2": 8.91, "asymmetry": 0.43, "isotope": "17O", "quadrupole_coupling_size_MHz": 5.51, "highest_NQR_line_MHz": 1.6}}}, "structure": {"cell": {"a": 4.872, "b": 5.898, "c": 9.751, "beta": 90.94}, "sites": [["Cu", "2e", 0.0896, 0.25, 0.2154], ["Ti", "2e", 0.4521, 0.25, 0.7233], ["P", "2e", 0.5817, 0.25, 0.4024], ["P", "2e", 0.8863, 0.25, 0.9056], ["O", "2e", 0.1867, 0.25, 0.8644], ["O", "2e", 0.2726, 0.25, 0.3852], ["O", "2e", 0.6515, 0.25, 0.5573], ["O", "2e", 0.8568, 0.25, 0.0582], ["O", "4f", 0.2749, 0.5534, 0.1672], ["O", "4f", 0.2844, 0.5398, 0.6659]], "relaxed_in": "r²SCAN+U (U = 3 eV on Cu and 1.4 eV on Ti)", "starting_structure": "a calculated one from the Materials Project"}, "ground_state": {"method": "r²SCAN+U", "program": "dft", "energy_above_hull_meV_per_atom": 24, "magnetic_order": "antiferromagnetic"}, "notes_on_the_results": {"notes": ["By Löwdin's projections, Cu's d orbitals hold 9.21 electrons, and dxy + dx²−y² − (dxz + dyz)/2 − dz² is +0.71, with z along the axis of Vzz. These counts move charge from anions to cations, so they compare only between sites with like neighbours, and to about 0.03 electron. A positive imbalance makes Vzz more positive, but uneven p orbitals, which aren't counted, often outweigh it.", "The remaining notes are on the crystal's structure and ground state.", "Learned potentials relaxed some other structures of this formula and put them higher, and DFT didn't calculate them, so one may still be lower.", "The electrons with a U may settle in several states, and this is the lowest that a search found in this cell."]}, "run_times": {"this_property": ["r²SCAN+U single point with electric field gradients (48 atoms, 64 k-points, spin-polarised): 83 s on 16 vCPUs (AMD EPYC).", "r²SCAN+U single point (48 atoms, 64 k-points, spin-polarised): 90 s on 16 vCPUs (AMD EPYC).", "Together these used 46 vCPU-minutes."]}}